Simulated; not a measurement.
{"formula": "C4H14Cl2N2Pd", "space_group": "P2_1/c", "property": "Bader charges", "method": {"name": "r²SCAN+rVV10, with Bader's analysis of the density", "program": "our DFT code", "known_error": "In our tests on over 100 crystals, our DFT code's and VASP's mean charges of an element differed by 0.01 e in the median, and by about 0.3 e at most, in perchlorates, where our DFT code's match a calculation with all the electrons."}, "notes": ["Sites are numbered by element in the order of the structure's list, and are given only where an element's atoms differ by 0.05 e or more.", "A Bader charge is not an oxidation state: in a salt it's usually smaller, and in an alloy it also counts how the atoms share the space.", "Our own script averages the atoms' charges, and gives any maximum of the density on a bond between two like atoms of a non-metal or metalloid to those atoms.", "The remaining notes are on the crystal's structure and ground state.", "In a crystal of molecules, the gap in r²SCAN+rVV10 was typically 35 to 45% narrower than by G₀W₀ in our tests."], "values": {"mean_charges_e": {"N": -1.05, "H": 0.1, "Pd": 0.7, "C": 0.29, "Cl": -0.59}, "charges_of_unlike_sites_e": {"H1": 0.44, "H2": 0.05, "H3": 0.07, "H4": 0.03, "H5": 0.05, "H6": 0.05, "H7": 0.02}, "mean_basin_volumes_Å3": {"N": 9.4, "H": 6.1, "Pd": 20.0, "C": 9.2, "Cl": 30.8}}, "structure": {"cell": {"a": 7.579, "b": 5.966, "c": 10.022, "beta": 100.06}, "sites": [["N", "4e", 0.1938, 0.209, 0.1013], ["H", "4e", 0.1344, 0.2161, 0.6741], ["H", "4e", 0.1352, 0.0274, 0.4598], ["H", "4e", 0.301, 0.5445, 0.7368], ["H", "4e", 0.3325, -0.0113, 0.5824], ["H", "4e", 0.3295, 0.1854, 0.4476], ["H", "4e", 0.4119, 0.5046, 0.5957], ["H", "4e", 0.4455, 0.1916, 0.2308], ["Pd", "2a", 0, 0, 0], ["C", "4e", 0.2513, 0.1116, 0.5176], ["C", "4e", 0.3478, 0.0794, 0.1711], ["Cl", "4e", 0.1716, 0.5846, 0.3365]], "relaxed_in": "r²SCAN+rVV10", "starting_structure": "a measured one from the Crystallography Open Database"}, "ground_state": {"method": "r²SCAN+rVV10", "program": "our DFT code", "energy_above_hull_meV_per_atom": 141, "magnetic_order": "none"}, "notes_on_the_results": {"notes": ["The remaining notes are on the crystal's structure and ground state.", "Its volume ends 7% smaller than in the measured structure from which it began. The calculation leaves out thermal and zero-point expansion."]}, "run_times": {"this_property": ["Our DFT code, r²SCAN+rVV10 single point with Bader charges (46 atoms, 80 k-points): 18 s on 16 vCPUs (AMD EPYC)."]}}